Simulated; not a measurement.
{"material": "amorphous SiO₂/largely crystalline HfO₂ with an oxide layer of 75% Mg and 25% W", "family": "dipole layers between amorphous silica and largely crystalline hafnia", "design": {"dopant": "Mg", "codopant": "W", "share": 25}, "added_cations_1e14_per_cm2": {"Mg": 5.44, "W": 1.81}, "method": "Learned potentials made this structure. NEP89 quenched the two films, and PET-MAD relaxed them, and then, with every mass set to 25 u, melted the middle of the stack at 5000 K, held it at 3200 K for 4.5 ps, cooled it to 1400 K in 9 ps and then to 100 K, and relaxed it. r²SCAN at 500 eV (PAW, Γ point, dipole correction) then relaxed it for up to 12 steps, towards 0.12 eV/Å. Atoms tagged 0 stayed where the potentials put them, and those tagged 2 moved as one body. The undoped stacks' and crystalline oxides' values were calculated beforehand in the DFT code, with the same PAW files. A threshold shift is the vacuum step of a blank, which is the same stack with a layer of HfO₂, less this stack's.", "check_against_measurements": "This method missed its check: for six elements, differences between mean shifts were 0.32 V off, where 0.25 was allowed and predicting no change gives 0.44. That supports a large change's direction, and not its size. The other quantities are unchecked. No measured shift was compared for W.", "limits": "There is no silicon channel, gate metal or fixed charge, and the layer was put at the interface by hand. The potentials have no explicit long-range electrostatics. PET-MAD's energies favour large dipoles more than r²SCAN's do, so it probably exaggerates differences between layers. The slab's free faces can set its gap. The melt's height is fixed by an assumed volume for each oxide, which the added thickness mostly repeats.", "note": "This is one small glass. Its step scatters from glass to glass by 0.6 to 1.2 V, depending on the layer, so only the mean of many is a prediction. A state's shares are as the DFT code divides it among the atoms, and another division would give other shares.", "zero_of_the_shifts": "The blank only adds HfO₂ to HfO₂, which should shift nothing, yet its vacuum step lies 0.26 ± 0.05 V from that of the stack with no layer, for an unknown cause. So the zero of these shifts is unsure by about that much, and those from the blank were mostly more negative than the measured ones. This layer's mean shift is negative from the blank and positive from the stack with no layer, so the calculation doesn't show which way it moves a threshold.", "threshold_shift_of_all_cells_V": {"mean": -0.252, "standard_error": 0.067, "cells": 127, "mean_from_the_stack_with_no_layer": 0.016}, "r2SCAN": {"vacuum_step_hafnia_less_silica_eV": -1.749, "slab_gap_eV": 2.872, "highest_filled_state_shares": {"O": 0.94, "Si": 0.04, "Hf": 0.0, "Mg": 0.02, "W": 0.0}, "lowest_empty_state_shares": {"O": 0.43, "Si": 0.01, "Hf": 0.04, "Mg": 0.0, "W": 0.52}, "threshold_shift_V": -0.178, "largest_force_left_eV_per_angstrom": 0.098, "dopants": {"Mg": {"effective_coordination_number": 3.69, "oxygen_bond_angstrom": 2.003, "share_of_its_oxygens_on_Si": 0.53, "share_of_its_oxygens_on_Hf": 0.58}, "W": {"effective_coordination_number": 3.89, "oxygen_bond_angstrom": 1.782, "share_of_its_oxygens_on_Si": 0.12, "share_of_its_oxygens_on_Hf": 0.62}}, "Si_O_Si_bridges": 38, "oxygens_on_one_Si": 20, "O_O_bonds": 0}, "structure_from_the_learned_potentials": {"cell_angstrom": [10.5, 10.5, 29.0], "elements": "O O O O Si O O Si Si Si O O Si O O O O Si Si O O O O O Si Si O Si O O O O O Si Si Si O Si Si Si Si O O O O O O Si O O O O O O O O O O Si Si Si O O Si O O Si O O O Si O O O O O Hf O O Hf O O O O Hf O O O O O O O Hf O Hf O Hf O O Hf O O Hf Hf Hf Hf O Hf Hf O O Hf O O Hf O O O O O O Hf Hf O Hf O O O O O Hf Hf Hf O O Hf O Hf O O Hf O O O O Mg Mg O Mg Mg O O O O O W Mg W O O Mg O O O", "tags": "10110100000110001001000101100101011111111000110110010101111011101001000121111222212212211111221112221112111221121212212121112112121222221221122211111111111111111111", "positions_angstrom": [[2.223, 6.081, 10.473], [8.428, 9.501, 7.511], [1.413, 2.509, 9.532], [7.635, 6.305, 15.829], [6.46, 1.243, 6.034], [5.236, 4.331, 15.38], [7.334, 5.438, 5.751], [0.918, 10.482, 6.548], [5.293, 10.36, 8.279], [8.407, 6.592, 6.21], [3.147, 2.494, 6.117], [0.541, 2.06, 13.569], [9.434, 2.014, 17.046], [2.041, 4.934, 6.087], [6.105, 4.55, 8.001], [6.341, 0.931, 7.627], [5.185, 10.487, 9.85], [0.314, 2.493, 8.361], [7.405, 8.448, 8.206], [3.111, 8.156, 9.125], [0.814, 1.424, 7.271], [8.409, 8.034, 5.379], [5.873, 8.886, 7.818], [2.598, 5.036, 12.913], [0.693, 5.272, 6.955], [7.702, 9.3, 11.079], [8.107, 2.967, 11.015], [3.574, 0.929, 6.162], [9.287, 2.164, 8.754], [5.07, 3.1, 10.191], [3.861, 0.274, 7.638], [6.452, 3.602, 13.091], [2.281, 0.068, 5.65], [1.69, 9.067, 9.146], [3.589, 6.869, 10.002], [9.222, 6.642, 15.713], [8.416, 1.358, 13.542], [0.779, 6.47, 9.734], [8.891, 1.684, 10.329], [6.928, 0.847, 13.943], [5.491, 3.142, 14.336], [7.872, 6.982, 7.702], [10.147, 10.115, 5.6], [5.003, 0.852, 5.364], [6.438, 8.717, 11.899], [0.628, 8.08, 9.875], [0.218, 3.897, 7.62], [7.808, 3.983, 12.257], [5.884, 0.704, 12.753], [9.927, 5.966, 6.184], [1.153, 6.205, 8.183], [3.96, 7.407, 11.589], [7.592, 0.254, 5.374], [6.244, 1.869, 15.119], [3.555, 4.084, 8.128], [7.975, 0.352, 10.589], [4.747, 5.796, 9.735], [9.442, 2.63, 15.558], [1.418, 1.324, 10.654], [6.264, 4.364, 6.369], [9.554, 2.444, 13.963], [1.873, 10.387, 10.044], [10.117, 5.802, 10.586], [4.898, 4.13, 9.042], [10.32, 1.298, 11.049], [6.743, 2.852, 5.919], [3.355, 4.049, 6.502], [2.526, 1.767, 11.732], [0.94, 9.397, 7.752], [4.732, 4.597, 5.814], [8.635, 9.6, 5.901], [7.659, 8.359, 9.768], [4.592, 9.56, 21.82], [5.83, 4.203, 19.914], [3.387, 0.813, 20.02], [8.467, 4.127, 20.032], [1.535, 4.157, 16.977], [7.361, 0.813, 23.58], [2.063, 9.558, 21.614], [0.821, 2.56, 23.202], [7.36, 7.816, 23.592], [9.071, 8.808, 19.167], [7.36, 4.309, 23.586], [4.917, 4.314, 23.629], [2.263, 3.046, 13.375], [4.917, 7.808, 23.631], [4.596, 2.562, 21.815], [6.165, 7.972, 19.748], [8.022, 0.883, 19.957], [8.232, 6.304, 18.557], [0.604, 5.049, 19.002], [4.106, 9.946, 14.824], [6.066, 2.561, 23.209], [9.839, 9.559, 21.823], [2.19, 6.202, 19.44], [3.426, 7.76, 20.02], [7.097, 2.627, 19.529], [4.919, 0.812, 23.631], [7.312, 6.069, 21.631], [6.064, 9.56, 23.212], [3.717, 9.983, 17.559], [3.275, 4.507, 19.991], [0.003, 9.196, 17.851], [0.816, 6.061, 23.205], [4.409, 4.025, 18.404], [2.672, 9.58, 19.475], [1.069, 0.121, 18.841], [3.478, 7.81, 22.1], [6.06, 6.061, 23.212], [2.827, 7.612, 14.272], [9.59, 6.644, 14.147], [8.725, 7.812, 22.113], [10.109, 5.488, 16.513], [7.31, 9.562, 21.627], [6.587, 6.099, 19.56], [4.595, 6.062, 21.812], [10.173, 4.314, 23.633], [2.8, 2.861, 17.823], [2.114, 7.814, 23.578], [4.243, 7.539, 16.446], [9.841, 6.064, 21.819], [9.308, 4.724, 18.323], [7.306, 9.543, 19.397], [2.876, 5.49, 17.64], [3.481, 4.312, 22.097], [1.89, 3.811, 15.153], [5.576, 5.626, 17.809], [2.067, 2.563, 21.614], [5.536, 2.294, 18.231], [2.114, 4.307, 23.571], [5.701, 6.215, 15.743], [3.483, 0.811, 22.097], [8.729, 4.312, 22.112], [10.174, 0.812, 23.632], [9.843, 2.564, 21.819], [0.819, 9.558, 23.204], [7.036, 9.911, 14.668], [8.731, 0.812, 22.109], [2.114, 0.808, 23.568], [8.221, 2.88, 17.772], [9.41, 6.832, 12.211], [2.065, 6.067, 21.618], [10.172, 7.809, 23.636], [7.316, 2.566, 21.625], [1.512, 9.135, 16.184], [8.029, 9.593, 16.235], [6.023, 6.809, 12.058], [1.328, 7.964, 18.677], [5.384, 0.819, 16.978], [4.943, 1.39, 11.119], [9.388, 8.152, 16.362], [4.106, 2.581, 13.783], [6.688, 10.024, 17.583], [5.524, 7.09, 13.949], [0.176, 2.752, 17.825], [2.562, 6.805, 12.755], [5.568, 9.142, 13.565], [3.287, 8.999, 16.075], [7.666, 5.606, 11.953], [8.963, 8.683, 11.925], [1.858, 1.982, 19.365], [9.106, 3.851, 13.244], [0.954, 7.39, 12.421], [9.378, 0.403, 17.006]]}, "structure_after_r2SCAN": {"cell_angstrom": [10.5, 10.5, 29.0], "elements": "O O O O Si O O Si Si Si O O Si O O O O Si Si O O O O O Si Si O Si O O O O O Si Si Si O Si Si Si Si O O O O O O Si O O O O O O O O O O Si Si Si O O Si O O Si O O O Si O O O O O Hf O O Hf O O O O Hf O O O O O O O Hf O Hf O Hf O O Hf O O Hf Hf Hf Hf O Hf Hf O O Hf O O Hf O O O O O O Hf Hf O Hf O O O O O Hf Hf Hf O O Hf O Hf O O Hf O O O O Mg Mg O Mg Mg O O O O O W Mg W O O Mg O O O", "tags": "10110100000110001001000101100101011111111000110110010101111011101001000121111222212212211111221112221112111221121212212121112112121222221221122211111111111111111111", "positions_angstrom": [[2.23, 6.109, 10.476], [8.428, 9.501, 7.511], [1.408, 2.519, 9.536], [7.854, 6.354, 15.963], [6.46, 1.243, 6.034], [5.406, 4.393, 15.488], [7.334, 5.438, 5.751], [0.918, 10.482, 6.548], [5.293, 10.36, 8.279], [8.407, 6.592, 6.21], [3.147, 2.494, 6.117], [0.624, 2.014, 13.742], [9.614, 2.186, 17.048], [2.041, 4.934, 6.087], [6.105, 4.55, 8.001], [6.341, 0.931, 7.627], [5.212, 10.497, 9.849], [0.314, 2.493, 8.361], [7.405, 8.448, 8.206], [3.118, 8.194, 9.206], [0.814, 1.424, 7.271], [8.409, 8.034, 5.379], [5.873, 8.886, 7.818], [2.35, 4.953, 12.822], [0.693, 5.272, 6.955], [7.716, 9.326, 11.072], [8.106, 2.996, 11.023], [3.574, 0.929, 6.162], [9.287, 2.164, 8.754], [5.088, 3.121, 10.21], [3.861, 0.274, 7.638], [6.594, 3.673, 13.179], [2.281, 0.068, 5.65], [1.679, 9.088, 9.168], [3.61, 6.875, 10.036], [9.419, 6.769, 15.779], [8.49, 1.38, 13.628], [0.789, 6.48, 9.734], [8.901, 1.718, 10.339], [6.994, 0.884, 14.0], [5.608, 3.224, 14.399], [7.872, 6.982, 7.702], [10.147, 10.115, 5.6], [5.003, 0.852, 5.364], [6.442, 8.745, 11.877], [0.61, 8.086, 9.866], [0.218, 3.897, 7.62], [7.912, 4.028, 12.27], [5.978, 0.746, 12.79], [9.927, 5.966, 6.184], [1.153, 6.205, 8.183], [4.023, 7.284, 11.657], [7.592, 0.254, 5.374], [6.309, 1.915, 15.172], [3.555, 4.084, 8.128], [7.995, 0.38, 10.598], [4.736, 5.793, 9.7], [9.434, 2.802, 15.573], [1.413, 1.363, 10.684], [6.264, 4.364, 6.369], [9.631, 2.478, 14.006], [1.822, 10.41, 10.07], [10.159, 5.822, 10.637], [4.898, 4.13, 9.042], [10.319, 1.379, 11.103], [6.743, 2.852, 5.919], [3.355, 4.049, 6.502], [2.514, 1.792, 11.771], [0.94, 9.397, 7.752], [4.732, 4.597, 5.814], [8.635, 9.6, 5.901], [7.697, 8.384, 9.762], [4.882, 9.721, 21.892], [6.117, 4.379, 19.997], [3.661, 0.937, 20.076], [8.79, 4.246, 20.11], [1.792, 4.327, 17.028], [7.651, 0.975, 23.651], [2.353, 9.72, 21.685], [1.111, 2.722, 23.274], [7.65, 7.978, 23.663], [9.322, 8.971, 19.217], [7.65, 4.47, 23.657], [5.207, 4.476, 23.7], [2.324, 3.014, 13.45], [5.207, 7.97, 23.702], [4.886, 2.724, 21.886], [6.438, 8.161, 19.84], [8.314, 1.047, 20.038], [8.493, 6.438, 18.685], [0.872, 5.176, 19.063], [4.067, 9.866, 14.637], [6.356, 2.722, 23.28], [10.129, 9.721, 21.894], [2.436, 6.354, 19.506], [3.689, 7.919, 20.076], [7.371, 2.791, 19.624], [5.209, 0.974, 23.702], [7.602, 6.23, 21.702], [6.354, 9.721, 23.283], [3.931, 10.175, 17.481], [3.555, 4.678, 20.07], [0.235, 9.341, 17.887], [1.105, 6.222, 23.276], [4.68, 4.189, 18.489], [2.894, 9.72, 19.543], [1.325, 0.283, 18.86], [3.768, 7.972, 22.171], [6.35, 6.223, 23.283], [2.95, 7.301, 14.355], [9.709, 6.724, 14.192], [9.015, 7.974, 22.185], [10.371, 5.674, 16.579], [7.6, 9.723, 21.698], [6.828, 6.287, 19.637], [4.884, 6.224, 21.883], [10.463, 4.476, 23.704], [3.051, 3.038, 17.907], [2.404, 7.975, 23.649], [4.534, 7.692, 16.479], [10.131, 6.226, 21.89], [9.566, 4.863, 18.383], [7.577, 9.725, 19.476], [3.133, 5.669, 17.712], [3.77, 4.473, 22.168], [2.087, 3.859, 15.223], [5.818, 5.799, 17.894], [2.357, 2.724, 21.685], [5.784, 2.447, 18.355], [2.404, 4.469, 23.642], [5.924, 6.285, 15.804], [3.772, 0.972, 22.168], [9.018, 4.474, 22.183], [10.464, 0.974, 23.703], [10.133, 2.726, 21.89], [1.109, 9.72, 23.275], [7.083, 9.958, 14.751], [9.021, 0.973, 22.18], [2.404, 0.97, 23.639], [8.443, 3.032, 17.857], [9.504, 6.9, 12.25], [2.354, 6.228, 21.69], [10.462, 7.97, 23.707], [7.606, 2.728, 21.696], [1.707, 9.06, 16.26], [8.22, 9.753, 16.264], [6.109, 6.828, 12.107], [1.524, 8.126, 18.821], [5.592, 0.982, 17.125], [5.068, 1.406, 11.12], [9.559, 8.294, 16.405], [4.226, 2.721, 13.788], [6.946, 10.221, 17.674], [5.765, 7.127, 14.016], [0.386, 2.939, 17.753], [2.559, 6.722, 12.769], [5.669, 9.158, 13.585], [3.48, 9.071, 16.092], [7.767, 5.649, 11.991], [8.964, 8.719, 11.952], [2.162, 2.132, 19.444], [9.259, 3.848, 13.181], [1.036, 7.521, 12.453], [9.62, 0.566, 17.021]]}, "run_times": ["melt and quench of 2 cells with the learned potential PET-MAD, 64 runs (164 atoms): 1,999 to 5,488 s each on 4 vCPUs (AMD EPYC, Intel Xeon).", "r²SCAN relaxation, 128 runs (164 atoms): 104 to 896 s each on 16 vCPUs (AMD EPYC, Intel Xeon).", "HSE06 single point, 4 runs (164 atoms): 408 to 715 s each on 16 vCPUs (AMD EPYC, Intel Xeon)."]}